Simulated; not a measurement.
{"formula": "Rb4Hg3F10", "space_group": "I4/mmm", "property": "effective masses", "method": {"name": "r²SCAN without spin–orbit coupling or phonons, as the bare bands' conductivity masses, averaged over each edge's carriers at 300 K", "program": "The DFT code and BoltzTraP2 26.3.1"}, "notes": ["A carrier's mass is the harmonic mean over directions.", "The distance to the next band is the least at one k-point, among the states within 0.1 eV of the edge.", "Spin–orbit coupling on its heavy atoms can change the masses markedly.", "Values are capped at 50 mₑ. A heavier mass is only rough, and the interpolation's noise can make it far too light.", "Coordinates of k are in the reciprocal axes of the conventional cell.", "The remaining notes are on the crystal's structure and ground state.", "The gap of a halide in r²SCAN is typically 25 to 35% too narrow, by our tests.", "With spin–orbit coupling a gap in r²SCAN is usually too narrow, so it needn't be nearer the real one than the gap without."], "caution": "Some of these results are doubtful; see the notes after them.", "values": {"electron_mass_mₑ": 0.54, "electron_masses_by_direction_mₑ": {"in the ab plane": 0.44, "along c": 1.0}, "electron_density_of_states_mass_mₑ": 0.55, "effective_density_of_conduction_states_at_300_K_per_cm3": 1e+19, "conduction_bottom_at": "Γ", "distance_to_the_next_conduction_band_eV": 0.7, "hole_mass_mₑ": 1.6, "hole_masses_by_direction_mₑ": {"in the ab plane": 1.0, "along c": "over 50"}, "hole_density_of_states_mass_mₑ": 3.7, "effective_density_of_valence_states_at_300_K_per_cm3": 1.8e+20, "valence_top_at": "zone-boundary point k = (0.5, 0.5, 0)", "distance_to_the_next_valence_band_eV": 0.0}, "structure": {"cell": {"a": 4.559, "c": 31.697}, "sites": [["Rb", "4e", 0, 0, 0.2989], ["Rb", "4e", 0, 0, 0.4304], ["Hg", "2a", 0, 0, 0], ["Hg", "4e", 0, 0, 0.1431], ["F", "4c", 0, 0.5, 0], ["F", "4e", 0, 0, 0.0714], ["F", "4e", 0, 0, 0.2136], ["F", "8g", 0, 0.5, 0.1397]], "relaxed_in": "r²SCAN", "starting_structure": "a calculated one from the Alexandria database"}, "ground_state": {"method": "r²SCAN", "program": "dft", "energy_above_hull_meV_per_atom": 6, "magnetic_order": "none"}, "notes_on_the_results": {"notes": ["Holes, whose edge lies at the zone-boundary point k = (0.5, 0.5, 0): 1.04 mₑ in the ab plane and 9800 along c, with a harmonic mean of 1.57. Their density-of-states mass, with all bands and valleys, is 3.68 mₑ. At the edge's own wavevector, the next band lies 0.06 eV lower. Among the states within 0.1 eV of the edge, that vertical distance falls to zero.", "The gap of these bands, 1.50 eV, is well under HSE06's with spin–orbit coupling, 2.58, so their edges may be other states than the real ones, or have other shapes."], "on_the_method": {"known_error": "These bands' gap is far from HSE06's, which our tests don't cover, and a light band's mass can then be off by a factor of two or more."}}, "run_times": {"this_property": ["r²SCAN single point with band energies, 2 runs (17 atoms, 25 k-points): 7 s (bands at 1 k-point) and 14 s (bands at 30 k-points) on 4 vCPUs (AMD EPYC).", "r²SCAN single point with band energies, 4 runs (17 atoms, 25 k-points): from 13 s (bands at 226 k-points) to 27 s (bands at 320 k-points) on 16 vCPUs (AMD EPYC), summing to 83 s.", "BoltzTraP2, band interpolation and Boltzmann transport (17 atoms, 5 bands, 383 irreducible k-points): 4 s on 4 vCPUs (AMD EPYC).", "Together these used 24 vCPU-minutes."]}}